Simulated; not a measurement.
{"formula": "CaNbSi2O7", "space_group": "C2", "property": "relaxed structure and formation energy", "method": {"name": "r²SCAN", "program": "dft", "known_error": "On oxides and halides in our tests, it missed measured formation enthalpies by 0.07 eV per atom and volumes by 1% on average. Its competing phases and elements may have used any of our builds. Put on one zero, their energies agreed within 0.13 meV per atom in nine of ten, but about one magnetic run in fifty ended in another state."}, "notes": ["A learned potential took the relaxation's first steps, and DFT finished it. No distortion of lower symmetry was looked for, except any that an order of spins or orbitals brings, so the crystal may be unstable against one.", "The hull is built from a list of measured and predicted phases of these elements, in the same method. Most of those were relaxed by a learned potential and then loosely by DFT, which in a few left the potential's cell as it was.", "In our tests the cohesive energies of 22 transition metals missed by 0.4 eV per atom on average, and a compound carries its elements' errors in proportion.", "A label such as O1 counts that element's sites, in the structure's order.", "Our list of phases has no other structure of this formula, so none was compared.", "r²SCAN can choose the wrong magnetic order, or give one to a crystal that really has none."], "caution": "Some of these results are doubtful; see the notes after them.", "values": {"formation_energy_eV_per_atom": -3.042, "energy_above_hull_meV_per_atom": 44, "cohesive_energy_eV_per_atom": 6.47, "band_gap_eV": 0.77, "gap_is_direct": false, "least_direct_gap_eV": 0.94, "density_g_per_cm3": 3.75, "volume_Å3_per_atom": 12.12, "magnetic_order": "ferromagnetic", "kind_of_order_is_decided_in_this_method": false, "net_moment_μB_per_formula_unit": 1.0, "dimensions_of_bonding": 3, "is_polar": true, "nearest_neighbours_Å": {"Si–O": 1.61, "Nb–O": 1.99, "Ca–O": 2.26}, "neighbours": {"Ca": "8 O (4 at 2.26 to 2.30, 2 at 2.59 and 2 at 3.03 Å)", "Nb": "6 O (2 at 1.99, 2 at 2.09 and 2 at 2.13 Å) [NbO₆ octahedron, angles 82 to 108°]", "Si": "4 O (1 at 1.61, 1 at 1.62 and 2 at 1.65 Å) [SiO₄ tetrahedron, angles 103 to 114°]", "O1": "2 Si at 1.65 Å (143° apart) and 2 Ca at 3.03 Å", "O2 and O4": "1 Si at 1.61 to 1.65 Å, 1 Nb at 1.99 to 2.13 Å and 1 Ca at 2.26 to 2.30 Å", "O3": "1 Si at 1.62 Å, 1 Nb at 2.09 Å (Si–O–Nb 149°) and 1 Ca at 2.59 Å"}, "shortest_distances_of_other_pairs_Å": {"Si–Si": 3.13, "Ca–Si": 3.31, "Nb–Si": 3.34, "Ca–Nb": 3.35}, "lowest_mixture_of_other_formulas": [{"formula": "SiO2", "space_group": "P3_221", "share_of_atoms": 0.409, "formation_energy_eV_per_atom": -3.021, "structure_is_from": "the Materials Project"}, {"formula": "CaSiO3", "space_group": "P-1", "share_of_atoms": 0.227, "formation_energy_eV_per_atom": -3.277, "structure_is_from": "the Materials Project"}, {"formula": "CaNb2O6", "space_group": "Pbcn", "share_of_atoms": 0.204, "formation_energy_eV_per_atom": -3.127, "structure_is_from": "the Materials Project"}, {"formula": "CaNb2O4", "space_group": "Pbcm", "share_of_atoms": 0.159, "formation_energy_eV_per_atom": -2.928, "structure_is_from": "the Materials Project"}], "energy_above_that_mixture_meV_per_atom": 44}, "structure": {"cell": {"a": 6.786, "b": 8.62, "c": 4.635, "beta": 100.37}, "sites": [["Ca", "2a", 0, 0, 0], ["Nb", "2a", 0, 0.6116, 0], ["Si", "4c", 0.2139, 0.2865, 0.4191], ["O", "2b", 0, 0.2257, 0.5], ["O", "4c", 0.126, 0.7954, 0.2796], ["O", "4c", 0.189, 0.4469, 0.2357], ["O", "4c", 0.2271, 0.6457, 0.7896]], "relaxed_in": "r²SCAN", "before_relaxation": {"source": "a calculated one from the Open Quantum Materials Database", "space_group": "C2", "cell": {"a": 6.787, "b": 8.642, "c": 4.646, "beta": 100.58}, "sites": [["Ca", "2a", 0, 0, 0], ["Nb", "2a", 0, 0.6117, 0], ["Si", "4c", 0.2149, 0.2883, 0.4182], ["O", "2b", 0, 0.2299, 0.5], ["O", "4c", 0.1228, 0.7969, 0.2796], ["O", "4c", 0.1942, 0.4494, 0.2348], ["O", "4c", 0.23, 0.6454, 0.7902]]}}, "notes_on_the_results": {"notes": ["Through its 8 O, Ca shares edges with 3 Nb and 2 Si, and corners with 2 Ca and 6 Si. Through its 6 O, Nb shares edges with 3 Ca, and corners with 6 Si. Through its 4 O, Si shares an edge with 1 Ca, and corners with 3 Ca, 3 Nb and 1 Si (Si–O–Si 143°).", "The formation energy is relative to fcc Ca, bcc Nb, diamond Si and O₂ molecules.", "The magnetic order is undecided, since the lowest states are too close to rank with confidence.", "The gap depends on the order: in r²SCAN and on the same k-points, another state, with opposed spins and no net moment, has a gap that is 0.15 eV wider.", "The band gap is indirect, from a point near k = (0, 0.67, 0.5) to the zone-boundary point k = (0, 1, 0). Both edges of the gap belong to the majority spin. The least direct gap within one spin lies at a point near k = (0.14, 0.48, 0.26). Here k is in the reciprocal axes of the conventional cell.", "Without a U, the gap in r²SCAN of a compound with moments on an open d shell can be several times too narrow."]}, "run_times": {"relaxation_and_ground_state": ["The learned potential PET-MAD, first guess at the structure, which DFT may not use (11 atoms): 14 s on 4 vCPUs (AMD EPYC).", "r²SCAN single point, 6 runs (11 atoms): from 10 s (160 k-points, light settings) to 27 s (192 k-points, spin-polarised, light settings) on 4 vCPUs (AMD EPYC), summing to 1.8 min.", "r²SCAN single point, 9 runs (spin-polarised): from 11 s (22 atoms, 96 k-points, light settings) to 28 s (22 atoms, 180 k-points) on 16 vCPUs (AMD EPYC), summing to 2.6 min.", "r²SCAN relaxation (11 atoms, 160 k-points, spin-polarised, 8 steps): 25 s on 16 vCPUs (AMD EPYC).", "r²SCAN single point with band energies, 2 runs (11 atoms, 360 k-points, spin-polarised): 20 s (bands at 35 k-points) and 30 s (bands at 267 k-points) on 16 vCPUs (AMD EPYC).", "Together these used 69 vCPU-minutes."]}}